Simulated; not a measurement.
{"formula": "ScGa2", "space_group": "I4_1/amd", "property": "optical response and colour of a metal", "method": {"name": "r²SCAN", "program": "dft", "known_error": "In our tests on 21 metals, its reflectance near 633 nm missed the measured one by 4 percentage points in the median, but by 19 to 28 in copper, TiN and AuAl₂, and in an earlier test by 38 in VN."}, "notes": ["The spectrum is that of independent particles, without local fields or spin–orbit coupling. The free electrons' damping isn't calculated, but taken as 0.1 eV. The transitions between bands are smeared by 0.1 eV, and their lifetimes, which would smooth peaks and dips, are left out.", "A reflectance is a flat surface's at normal incidence, and the colour is that of its mirror reflection in daylight. They and ε are means over polarisations. The film is free-standing and has that mean ε, and the sunlight is AM1.5G. The sphere is far smaller than the wavelength, and a value for a range is a mean over photon energy. The dip is the lowest clear local minimum from 390 to 750 nm, and its place is only rough.", "The lowest plasmon is taken as the first energy at which ε₁ rises through zero with an ε₂ under 2, or under 5 if that zero is sharp. The strongest peak of energy loss can lie far higher. Over 8 eV ε₁ often grazes zero, so the plasmon can be many eV wide, and another zero could have counted. Its energy hasn't been tested against measurement."], "structure": {"origin_choice": 2, "cell": {"a": 4.079, "c": 25.552}, "sites": [["Sc", "8e", 0, 0.25, 0.299], ["Ga", "8e", 0, 0.25, 0.1236], ["Ga", "8e", 0, 0.25, 0.7861]], "relaxed_in": "r²SCAN", "starting_structure": "a calculated one from the Alexandria database"}, "values": {"unscreened_plasma_energy_of_free_electrons_eV": 3.71, "least_unscreened_plasma_energy_over_polarisations_eV": 2.81, "polarisation_of_plasmon_and_onset": "across c", "lowest_plasmon_eV": 14.47, "interband_onset_eV": null, "reflectance_percent": {"450 nm": 59, "550 nm": 63, "633 nm": 62, "650 nm": 61}, "permittivity_at_633_nm": {"ε1": -3.0, "ε2": 30}, "dip_in_reflectance": {"wavelength_nm": 720, "reflectance_percent": 57}, "interband_ε2": {"0.5 eV": 98, "0.75 eV": 62, "1 eV": 47, "1.25 eV": 35, "1.5 eV": 26, "2 eV": 29, "3 eV": 15, "5 eV": 11}, "plasmonic_quality_−ε1/ε2_at_633_nm": 0.1, "colour_CIELAB": {"L*": 83, "a*": -1, "b*": 3, "C*": 3}, "sunlight_absorbed_by_an_opaque_piece_percent": 36, "daylight_through_a_10_nm_film_percent": 17, "width_of_hyperbolic_range_eV": 0.0, "absorption_of_a_small_sphere_in_water_um2_per_um3": {"400 to 700 nm": 12, "700 to 1350 nm": 4.6}, "mean_interband_ε2_from_800_to_2500_nm": 49}, "ground_state": {"method": "r²SCAN", "program": "dft", "energy_above_hull_meV_per_atom": 60, "magnetic_order": "none"}, "notes_on_the_results": {"notes": ["The free electrons' plasma energy is 3.71 eV (4.1 across c and 2.8 along c). The plasmon is given for light polarised across c, where the crystal conducts best. That polarisation's ε₁ first rises through zero at 1.58 eV, but with an ε₂ of 24 that is too damped to count as a plasmon. The lowest zero that is sharp, or has little loss, is the plasmon at 14.47 eV.", "For light polarised across c, the ε₂ of the transitions between bands is already over 1 at 0.3 eV, the lowest energy that is looked at, so no onset is given. A clear window, in which it stays under 1 just above the plasmon, is looked for only where the plasmon lies under 5 eV.", "At 633 nm, by axis, ε is 2.7 + 28i across c and −14 + 33i along c. Depending on the polarisation, it reflects 58% across c and 70% along c, a contrast of 12 points.", "The absorption of a small sphere of it in water has no strong, clear peak between 0.5 and 5 eV, but rises to 47 μm² per μm³ by 5 eV. The sphere's plasmon needs ε₁ near −3.5 and a small ε₂.", "From 1.59 eV to 2.07 eV, ε₁ is negative for one polarisation and positive for another, and that is the widest of several such stretches. But to count as hyperbolic it has to be larger in size than ε₂ in both, and no such range is 0.05 eV wide. Within that stretch it comes nearest at 1.82 eV, where ε is 5.3 + 25i across c and −8.0 + 37i along c.", "The remaining notes are on the crystal's structure and ground state.", "The crystal lies 60 meV per atom above another structure of this formula, a measured one (COD 1523235) in space group Imma."]}, "run_times": {"this_property": ["r²SCAN single point with independent-particle optics (12 atoms, 288 k-points, 160 bands, k·p interpolation between the k-points): 96 s on 4 vCPUs (Intel Xeon)."]}}